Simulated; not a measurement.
{"series": "SiHF3*, on the clean faces of conductors", "what_changes": "the face", "about": "These values are gathered from the members' own records, and the series may have further members that aren't given here. A pair of members is compared in the methods that have both. The methods disagree on it if two put it in opposite orders, each by more than any stated margin, and it's otherwise too close to tell if one is within that margin. Signs are counted likewise. A percentage is null where the mean size is within the margin. Agreement between methods doesn't show that they're right.", "quantities": [{"quantity": "the energy of SiHF3(g) → SiHF3*, in eV", "methods_and_checks": ["Plane-wave PAW DFT. rev-vdW-DF2 made the structures and vibrations, from starts that learned potentials proposed, and r²SCAN+rVV10, optB88-vdW and RPBE are single points on those structures. optB88-vdW is close kin to rev-vdW-DF2, so their agreement shows little, and RPBE has no dispersion, so it binds large fragments too weakly. A star marks what is adsorbed. Each fragment is alone in its cell on a clean face, where a film that grows is crowded and rough. Energies are electronic, with no zero-point energy unless they say so. Against 9 binding energies of H, O and small molecules on Ru, Rh and Ir, derived from measurements, the mean absolute error was 0.33 eV (29% of the mean size) in rev-vdW-DF2, 0.49 (43%) in r²SCAN+rVV10, 0.33 (29%) in optB88-vdW and 0.29 (25%) in RPBE. In rev-vdW-DF2, all of them were too strong. RPBE's error is mostly that of NH₃ and two alkanes, which it binds too weakly or not at all. In rev-vdW-DF2, 7 differences between them of over 0.2 eV (0.61 on average) were 25% off, and 100% had the right sign. So rev-vdW-DF2 missed our pass mark (0.2 eV and 25%, with differences under 50% off and 85% right in sign). Trends between faces are barely tested. No measured case had a halogen, a precursor or a large ligand, or was on Mo or a compound."], "members": [{"member": "C49-TiSi₂(021)", "rev-vdW-DF2": -0.21, "r²SCAN+rVV10": -0.23, "optB88-vdW": -0.27, "RPBE": 0.06}, {"member": "C54-TiSi₂(111)", "note": "It has a pose 0.15 eV lower in rev-vdW-DF2 that counts as broken, though its Si–H distance is only 2.03 Å, so its energy depends on where a bond is taken to end. In DFT 3 of its 5 starts didn't stay whole, and the lowest of those became SiF3* + H*, so this minimum may be a high and short-lived one, whose energy is no guide to how strongly the face binds it.", "rev-vdW-DF2": -0.19, "r²SCAN+rVV10": -0.21, "optB88-vdW": -0.25, "RPBE": 0.08}, {"member": "C54-TiSi₂(131)", "note": "In DFT 1 of its 4 starts didn't stay whole, and the lowest of those became SiF3* + H*, so this minimum may be a high and short-lived one, whose energy is no guide to how strongly the face binds it.", "rev-vdW-DF2": -1.27, "r²SCAN+rVV10": -1.36, "optB88-vdW": -1.32, "RPBE": -0.47}, {"member": "CoSi(100)", "rev-vdW-DF2": -1.18, "r²SCAN+rVV10": -1.43, "optB88-vdW": -1.15, "RPBE": -0.6}, {"member": "CoSi₂(110)", "rev-vdW-DF2": -0.22, "r²SCAN+rVV10": -0.29, "optB88-vdW": -0.29, "RPBE": 0.07}, {"member": "CoSi₂(111)", "rev-vdW-DF2": -0.2, "r²SCAN+rVV10": -0.23, "optB88-vdW": -0.27, "RPBE": 0.08}, {"member": "CsCl-type RuSi(110)", "note": "It has a pose 0.67 eV lower in rev-vdW-DF2 that counts as broken, though its Si–H distance is only 1.97 Å, so its energy depends on where a bond is taken to end. In DFT 1 of its 5 starts didn't stay whole, and the lowest of those became SiF3* + H*, so this minimum may be a high and short-lived one, whose energy is no guide to how strongly the face binds it.", "rev-vdW-DF2": -0.2, "r²SCAN+rVV10": -0.26, "optB88-vdW": -0.27, "RPBE": 0.1}, {"member": "HfSi(210)", "note": "In DFT 1 of its 5 starts didn't stay whole, and the lowest of those became SiHF2* + F*, so this minimum may be a high and short-lived one, whose energy is no guide to how strongly the face binds it.", "rev-vdW-DF2": -1.04, "r²SCAN+rVV10": -1.2, "optB88-vdW": -1.03, "RPBE": -0.32}, {"member": "Ir(111)", "rev-vdW-DF2": -0.22, "r²SCAN+rVV10": -0.33, "optB88-vdW": -0.29, "RPBE": 0.15}, {"member": "Ir(211)", "rev-vdW-DF2": -0.26, "r²SCAN+rVV10": -0.39, "optB88-vdW": -0.34, "RPBE": 0.15}, {"member": "IrSi(011)", "rev-vdW-DF2": -0.24, "r²SCAN+rVV10": -0.32, "optB88-vdW": -0.31, "RPBE": 0.11}, {"member": "MnP-type RhSi(011)", "rev-vdW-DF2": -0.24, "r²SCAN+rVV10": -0.31, "optB88-vdW": -0.31, "RPBE": 0.13}, {"member": "Mo(110)", "note": "In DFT 1 of its 5 starts didn't stay whole, and the lowest of those became SiF3* + H*, so this minimum may be a high and short-lived one, whose energy is no guide to how strongly the face binds it.", "rev-vdW-DF2": -0.22, "r²SCAN+rVV10": -0.34, "optB88-vdW": -0.29, "RPBE": 0.18}, {"member": "Mo(111)", "note": "In DFT 1 of its 5 starts didn't stay whole, and the lowest of those became SiF3* + H*, so this minimum may be a high and short-lived one, whose energy is no guide to how strongly the face binds it.", "rev-vdW-DF2": -0.31, "r²SCAN+rVV10": -0.5, "optB88-vdW": -0.39, "RPBE": 0.13}, {"member": "Mo(321)", "note": "In DFT 1 of its 5 starts didn't stay whole, and the lowest of those became SiF3* + H*, so this minimum may be a high and short-lived one, whose energy is no guide to how strongly the face binds it.", "rev-vdW-DF2": -0.37, "r²SCAN+rVV10": -0.56, "optB88-vdW": -0.43, "RPBE": 0.14}, {"member": "Mo₃Si(110)", "rev-vdW-DF2": -0.78, "r²SCAN+rVV10": -0.93, "optB88-vdW": -0.74, "RPBE": -0.13}, {"member": "Mo₅Si₃(110)", "note": "In DFT 2 of its 5 starts didn't stay whole, and the lowest of those became SiF3* + H*, so this minimum may be a high and short-lived one, whose energy is no guide to how strongly the face binds it.", "rev-vdW-DF2": -0.23, "r²SCAN+rVV10": -0.27, "optB88-vdW": -0.3, "RPBE": 0.1}, {"member": "NbSi₂(10-12)", "note": "In DFT 2 of its 5 starts didn't stay whole, and the lowest of those became SiF3* + H*, so this minimum may be a high and short-lived one, whose energy is no guide to how strongly the face binds it.", "rev-vdW-DF2": -0.23, "r²SCAN+rVV10": -0.26, "optB88-vdW": -0.3, "RPBE": 0.07}, {"member": "NiSi(010)", "note": "In DFT 2 of its 5 starts didn't stay whole, and the lowest of those became SiF3* + H*, so this minimum may be a high and short-lived one, whose energy is no guide to how strongly the face binds it.", "rev-vdW-DF2": -0.41, "r²SCAN+rVV10": -0.59, "optB88-vdW": -0.4, "RPBE": 0.18}, {"member": "NiSi(111)", "rev-vdW-DF2": -0.24, "r²SCAN+rVV10": -0.28, "optB88-vdW": -0.31, "RPBE": 0.09}, {"member": "NiSi₂(111)", "rev-vdW-DF2": -0.2, "r²SCAN+rVV10": -0.23, "optB88-vdW": -0.27, "RPBE": 0.08}, {"member": "Pt(111)", "note": "In DFT 2 of its 5 starts didn't stay whole, and the lowest of those became SiF3* + H*, so this minimum may be a high and short-lived one, whose energy is no guide to how strongly the face binds it.", "rev-vdW-DF2": -0.22, "r²SCAN+rVV10": -0.34, "optB88-vdW": -0.3, "RPBE": 0.14}, {"member": "PtSi(011)", "rev-vdW-DF2": -0.22, "r²SCAN+rVV10": -0.27, "optB88-vdW": -0.3, "RPBE": 0.1}, {"member": "Rh(100)", "note": "In DFT 2 of its 5 starts didn't stay whole, and the lowest of those became SiF3* + H*, so this minimum may be a high and short-lived one, whose energy is no guide to how strongly the face binds it.", "rev-vdW-DF2": -0.21, "r²SCAN+rVV10": -0.34, "optB88-vdW": -0.3, "RPBE": 0.13}, {"member": "Rh(111)", "note": "In DFT 3 of its 5 starts didn't stay whole, and the lowest of those became SiF3* + H*, so this minimum may be a high and short-lived one, whose energy is no guide to how strongly the face binds it.", "rev-vdW-DF2": -0.21, "r²SCAN+rVV10": -0.34, "optB88-vdW": -0.3, "RPBE": 0.14}, {"member": "Rh(211)", "note": "In DFT 2 of its 5 starts didn't stay whole, and the lowest of those became SiF3* + H*, so this minimum may be a high and short-lived one, whose energy is no guide to how strongly the face binds it.", "rev-vdW-DF2": -0.22, "r²SCAN+rVV10": -0.37, "optB88-vdW": -0.31, "RPBE": 0.14}, {"member": "Ru(0001)", "rev-vdW-DF2": -0.21, "r²SCAN+rVV10": -0.33, "optB88-vdW": -0.29, "RPBE": 0.16}, {"member": "TaSi₂(10-12)", "note": "In DFT 2 of its 5 starts didn't stay whole, and the lowest of those became SiF3* + H*, so this minimum may be a high and short-lived one, whose energy is no guide to how strongly the face binds it.", "rev-vdW-DF2": -0.24, "r²SCAN+rVV10": -0.27, "optB88-vdW": -0.31, "RPBE": 0.07}, {"member": "Ti₅Si₃(0001)", "note": "It has no spin in r²SCAN+rVV10, which would make the slab a stronger magnet. Its energy includes rev-vdW-DF2's change with spin less the clean slab's, of -0.01 eV. It had the program's warning on its electronic state: unconfirmed state.", "rev-vdW-DF2": -1.89, "r²SCAN+rVV10": -2.1, "optB88-vdW": -1.85, "RPBE": -1.04}, {"member": "W(110)", "note": "In DFT 1 of its 5 starts didn't stay whole, and the lowest of those became SiF3* + H*, so this minimum may be a high and short-lived one, whose energy is no guide to how strongly the face binds it.", "rev-vdW-DF2": -0.22, "r²SCAN+rVV10": -0.33, "optB88-vdW": -0.28, "RPBE": 0.15}, {"member": "ZrSi₂(021)", "rev-vdW-DF2": -0.21, "r²SCAN+rVV10": -0.25, "optB88-vdW": -0.28, "RPBE": 0.07}, {"member": "hexagonal MoSi₂(10-11)", "rev-vdW-DF2": -0.24, "r²SCAN+rVV10": -0.27, "optB88-vdW": -0.31, "RPBE": 0.07}, {"member": "tetragonal MoSi₂(110)", "rev-vdW-DF2": -1.1, "r²SCAN+rVV10": -1.2, "optB88-vdW": -1.06, "RPBE": -0.51}, {"member": "tetragonal MoSi₂(112)", "rev-vdW-DF2": -0.23, "r²SCAN+rVV10": -0.26, "optB88-vdW": -0.29, "RPBE": 0.09}, {"member": "tetragonal WSi₂(112)", "rev-vdW-DF2": -0.23, "r²SCAN+rVV10": -0.26, "optB88-vdW": -0.29, "RPBE": 0.09}, {"member": "δ-Ni₂Si(100)", "note": "In DFT 1 of its 5 starts didn't stay whole, and the lowest of those became SiF3* + H*, so this minimum may be a high and short-lived one, whose energy is no guide to how strongly the face binds it.", "rev-vdW-DF2": -1.04, "r²SCAN+rVV10": -1.36, "optB88-vdW": -0.99, "RPBE": -0.42}], "agreement": {"margin": 0.05, "all methods but RPBE": {"on_each_member's_sign": {"agree": 36, "disagree": 0}, "on_each_pair's_order": {"agree": 300, "disagree": 2, "too_close_to_tell": 328}}, "all methods": {"on_each_member's_sign": {"agree": 7, "disagree": 29}, "on_each_pair's_order": {"agree": 218, "disagree": 124, "too_close_to_tell": 288}}, "r²SCAN+rVV10 against rev-vdW-DF2": {"on_each_member's_sign": {"agree": 36, "disagree": 0}, "on_each_pair's_order": {"agree": 302, "disagree": 2, "too_close_to_tell": 326}, "mean_difference": -0.102, "mean_absolute_difference_as_percent_of_the_mean_size": 24.2, "mean_absolute_difference_in_changes_between_members_as_percent_of_their_mean_size": 23.0}, "optB88-vdW against rev-vdW-DF2": {"on_each_member's_sign": {"agree": 36, "disagree": 0}, "on_each_pair's_order": {"agree": 303, "disagree": 0, "too_close_to_tell": 327}, "mean_difference": -0.0511, "mean_absolute_difference_as_percent_of_the_mean_size": 15.0, "mean_absolute_difference_in_changes_between_members_as_percent_of_their_mean_size": 11.7}, "RPBE against rev-vdW-DF2": {"on_each_member's_sign": {"agree": 7, "disagree": 29}, "on_each_pair's_order": {"agree": 220, "disagree": 35, "too_close_to_tell": 375}, "mean_difference": 0.414, "mean_absolute_difference_as_percent_of_the_mean_size": 98.4, "mean_absolute_difference_in_changes_between_members_as_percent_of_their_mean_size": 46.4}}}]}